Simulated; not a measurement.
{"formula": "LiCdP", "space_group": "F-43m", "property": "relaxed structure and ground state", "method": {"name": "r²SCAN0", "program": "dft", "in_general": "The crystal is relaxed with density functional theory in a plane-wave PAW code, using r²SCAN0, a hybrid of r²SCAN with a quarter of exact exchange, with spin. DFT starts from a learned potential's guess (PET-MAD or PET-OMat) where that lies near the starting structure, and from the starting structure too where the guess goes far. A few collinear magnetic orders are tried wherever a moment survives, and the relaxation keeps the starting symmetry unless such an order lowers it. All this is at 0 K, for perfectly ordered crystals, without zero-point energy, spin–orbit coupling, a Hubbard U or long-range dispersion forces. Here r²SCAN relaxes each crystal first and searches its magnetic orders. r²SCAN0 then relaxes it again on a coarser k-mesh, and its energy is corrected to the usual mesh by the change that r²SCAN shows between the two. In HSE06, where we tested it, that leaves an error of about 2 meV per atom in an insulator, and up to 20 in a metal. Where both functionals give a crystal no moments and a gap of over 0.15 eV, and r²SCAN shows that the coarser mesh displaces its structure, that is corrected in the same way.", "caveats": ["r²SCAN0 is meant for wide gaps. In our tests, those that it put under 5 eV were 0.8 eV too wide on average."]}, "values": {"volume_Å3_per_atom": 18.65, "density_g_per_cm3": 4.46, "formation_energy_eV_per_atom": -0.615, "band_gap_eV": 2.32, "least_direct_gap_eV": 2.32, "magnetic_order": "none"}, "structure": {"cell": {"a": 6.071}, "sites": [["Li", "4a", 0, 0, 0], ["Cd", "4b", 0.5, 0.5, 0.5], ["P", "4c", 0.25, 0.25, 0.25]], "relaxed_in": "r²SCAN0", "starting_structure": "a calculated one from the Open Quantum Materials Database", "before_relaxation": {"space_group": "F-43m", "cell": {"a": 6.094}, "sites": [["Li", "4a", 0, 0, 0], ["Cd", "4b", 0.5, 0.5, 0.5], ["P", "4c", 0.25, 0.25, 0.25]]}}, "notes_on_the_results": {"notes": ["Relaxed LiCdP: space group F-43m, 3 atoms in the primitive cell, 18.65 Å³ per atom, 4.46 g/cm³", "Neighbours: Li has 4 P at 2.63 Å and 6 Cd at 3.04 Å [LiP₄ tetrahedron]. Cd has 4 P at 2.63 Å and 6 Li at 3.04 Å [CdP₄ tetrahedron]. P has 4 Li at 2.63 Å and 4 Cd at 2.63 Å [PLi₄Cd₄ cube].", "Formation energy: −0.615 eV per atom, from bcc Li (space group Im-3m), hcp Cd (space group P6_3/mmc) and black P (space group Cmce; measured enthalpies usually start from red P or else from white P, which lies higher).", "Magnetism: no moments.", "r²SCAN had relaxed the crystal to 18.84 Å³ per atom.", "Band gap (r²SCAN0): 2.32 eV, direct, at Γ. On this structure r²SCAN's gap is 1.15 eV, and direct. r²SCAN0 is meant for wide gaps. In our tests, those that it put under 5 eV were 0.8 eV too wide on average."]}, "run_times": {"this_calculation": ["The learned potential PET-MAD, first guess at the structure, which DFT may not use (3 atoms): 7 s on 4 vCPUs (AMD EPYC).", "r²SCAN single point, 4 runs (3 atoms): from 4 s (6×6×6 k-mesh, spin-polarised) to 6 s (9×9×9 k-mesh) on 4 vCPUs, summing to 18 s.", "r²SCAN relaxation (3 atoms, 6×6×6 k-mesh, 4 steps): 4 s on 4 vCPUs (Intel Xeon).", "r²SCAN0 relaxation (3 atoms, 5×5×5 k-mesh, 4 steps): 23 s on 16 vCPUs (Intel Xeon).", "r²SCAN single point with band energies, 2 runs (3 atoms, 6×6×6 k-mesh): 3 s (bands at 8 k-points) and 4 s (bands at 45 k-points) on 4 vCPUs (AMD EPYC).", "r²SCAN0 single point with band energies (3 atoms, 7×7×7 k-mesh, bands at 2 k-points): 10 s on 16 vCPUs (Intel Xeon).", "Together these used 11 vCPU-minutes."]}}